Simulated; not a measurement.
{"molecule": "YMe2", "what": "The cross section and rate for the ionisation of dimethylyttrium by electrons, with its polarisability, in the gas", "formula": "C2H6Y", "ligands": {"Me": "methyl"}, "about": "Each species is calculated as one molecule in vacuum, in its lowest form found. Molecules are chosen to fill series, and some have never been made.", "series": ["The ions of MMe2, in the gas", "The ions of YX2, in the gas", "The ions of YMeₙ, in the gas"], "method": {"structure": "The lowest form found of the neutral, a doublet, from starts that the learned potential OrbMol-v2 proposed. It was relaxed in ωB97X-D3(BJ), in PySCF.", "cross_section": "The binary-encounter-Bethe (BEB) model of Kim and Rudd (Phys. Rev. A 50, 3954), a formula with no fitted constant, on the binding and kinetic energies of Hartree–Fock orbitals from PySCF 2.15.1. Those are in def2-TZVP. The level with the largest share (97%) of the orbital that ωB97X-D3(BJ)'s ion lacks is moved to ωB97M-V's vertical ionisation energy, as is any that lies above that, and the others keep Hartree–Fock's energies, which are often too deep. The rates depend strongly on those levels, so they're rougher than the peak. It's the total over all the ions that a collision gives, but leaves out excitation followed by autoionisation. Orbitals of like energies are listed together. Atoms beyond Ne have that basis uncontracted, and SBKJC core potentials, after Huo and Kim (Chem. Phys. Lett. 319, 576). Ionisation from those cores is left out.", "on_G₀W₀'s_levels": "The same sum, on ωB97X-D3(BJ)'s orbitals in that basis, with their binding energies from PySCF's G₀W₀ (density-fitted, by analytic continuation), and with no level moved. Each estimates a band of the photoelectron spectrum, without spin–orbit coupling, though beyond about 20 eV a real band often breaks up into satellites. Levels that DFT puts deeper than 40 eV only keep DFT's energies, and are marked so. A level's make-up is Löwdin's, in the free atoms' orbitals. Each spin has levels of its own, which only roughly stand for the ion's multiplets.", "dipole_and_polarisability": "ωB97M-V without its VV10 term, in PySCF, with all electrons in x2c-TZVPPall and diffuse functions. The polarisability is the electronic part alone, from the dipole in small static fields."}, "checks_against_measurements": ["On 1 measured peak cross section of a transition metal's compound, BEB on Hartree–Fock's levels is off by 0.30 Å² (2.0%), but that is too few to judge. BEB on G₀W₀'s levels is off by 9.7%.", "The rates, and the cross sections away from the peak, aren't checked.", "On 23 measured first photoelectron bands of transition metals' compounds (mostly closed shells), G₀W₀ is off by a mean of 0.25 eV (2.6%) and at most 0.7 eV, which passes the limit of 5% that was set beforehand. Their deeper levels aren't checked.", "On 16 measured polarisabilities (of hydrides, halides, three metallocenes and OsO4), ωB97M-V is off by a mean of 0.31 Å³ (3.6%), which passes the limit of 6% that was set beforehand, as do its trends. It had no case like this one, so this counts as unchecked."], "vertical_ionisation_energy_eV": {"ωB97M-V": 5.75, "PBE0-D3(BJ)": 5.81, "r²SCAN-D4": 5.8, "B2GP-PLYP-D3(BJ)": 5.81, "CCSD(T)": 5.84}, "Hartree–Fock_orbitals_[binding_eV,kinetic_eV,electrons]": [[5.9, 10.4, 1, "moved to the ionisation energy"], [9.6, 30.7, 2], [10.1, 27.3, 2], [14.0, 24.4, 8], [24.0, 32.6, 4], [35.8, 36.3, 6], [61.1, 24.4, 2], [303.8, 435.9, 4]], "BEB_cross_section_Å²": {"8 eV": 1.05, "10 eV": 1.82, "12 eV": 2.91, "15 eV": 4.49, "20 eV": 7.15, "30 eV": 10.1, "50 eV": 12.0, "70 eV": 12.1, "100 eV": 11.3, "200 eV": 8.55, "500 eV": 4.86, "1000 eV": 2.91}, "its_peak": {"eV": 60, "Å²": 12.1}, "BEB_rate_coefficient_for_Maxwellian_electrons_m³_per_s": {"kT = 2 eV": {"value": 2.4e-15, "with_the_methods'_highest_and_lowest_ionisation_energies": [2.3e-15, 2.4e-15]}, "kT = 3 eV": {"value": 9.4e-15, "with_the_methods'_highest_and_lowest_ionisation_energies": [9e-15, 9.4e-15]}, "kT = 5 eV": {"value": 3.5e-14, "with_the_methods'_highest_and_lowest_ionisation_energies": [3.4e-14, 3.5e-14]}, "kT = 10 eV": {"value": 1.2e-13, "with_the_methods'_highest_and_lowest_ionisation_energies": [1.2e-13, 1.2e-13]}}, "on_G₀W₀'s_levels": {"G₀W₀_levels_[binding_eV,kinetic_eV,electrons,make-up]": [[5.9, 13.1, 1, "60% Y 5s, 27% Y 4d"], [8.8, 31.7, 2, "72% C 2p"], [9.3, 27.6, 2, "72% C 2p"], [13.1, 25.0, 8, "57% C 2p, 38% H 1s"], [20.9, 33.3, 4, "50% C 2s, 42% H 1s"], [32.3, 36.1, 4, "98% Y 4p"], [32.7, 36.2, 2, "99% Y 4p"], [53.9, 24.6, 2, "98% Y 4s", "DFT's"], [277.9, 435.5, 4, "99% C 1s", "DFT's"]], "BEB_cross_section_Å²": {"8 eV": 0.81, "10 eV": 1.8, "12 eV": 2.98, "15 eV": 4.95, "20 eV": 7.83, "30 eV": 11.1, "50 eV": 13.2, "70 eV": 13.3, "100 eV": 12.4, "200 eV": 9.36, "500 eV": 5.3, "1000 eV": 3.17}, "its_peak": {"eV": 60, "Å²": 13.4}, "BEB_rate_coefficient_for_Maxwellian_electrons_m³_per_s": {"kT = 2 eV": 2.2e-15, "kT = 3 eV": 9.3e-15, "kT = 5 eV": 3.6e-14, "kT = 10 eV": 1.3e-13}, "agreement": "Its first level, at 5.92 eV, is 3% above ωB97M-V's vertical ionisation energy. Its peak is 10% above that on Hartree–Fock's levels, and its rate at kT = 3 eV is 1% below theirs."}, "in_ωB97M-V": {"dipole_moment_D": 2.12, "mean_polarisability_Å³": 20.3}, "atoms_in_ωB97X-D3(BJ)_Å": "Y 0.000 0.000 0.000; C -0.279 0.380 -2.279; H -1.330 0.490 -2.581; H 0.237 1.294 -2.611; H 0.134 -0.441 -2.887; C -1.992 -0.075 1.202; H -2.129 -1.042 1.711; H -2.887 0.080 0.584; H -2.024 0.692 1.992", "run_times": ["ωB97X-D3(BJ) relaxations of a neutral species, with its vibrations, and its single points in four functionals and with spin–orbit coupling, and its ions at that structure, its Hartree–Fock orbitals and its dipole in small fields, in PySCF (9 atoms): 802 s on 4 vCPUs (AMD EPYC).", "ωB97X-D3(BJ) single points of a neutral and its cation, with the neutral's Hartree–Fock orbitals and G0W0 levels, in PySCF (9 atoms): 38 s on 4 vCPUs (AMD EPYC)."]}